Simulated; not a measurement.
{"material": "amorphous Si₀.₈In₀.₂O₁.₉ on GaN", "family": "amorphous insulators on GaN and silicon carbide", "design": {"channel": "GaN", "host": "Si", "guest": "In", "share": 0.2, "nitrogen": 0}, "what": "one periodic stack of amorphous Si₀.₈In₀.₂O₁.₉ and GaN(0001), with two interfaces", "formula": "Ga120In8H18N120O85Si32", "method": "Quenched from the melt with the learned potential PET-MAD, and partly relaxed in r²SCAN with the channel's inner planes held. The barriers use this stack's line-up, HSE06 edges for the channel, and dielectric-dependent PBE0 edges for the vibrating glass. The channel is two mirrored halves, whose backs are capped with hydrogen and face each other across a gap.", "check_against_measurements": {"summary": "Barriers for holes were compared with 18 photoemission values from three groups, mostly of simple oxides on GaN. A change of insulator within one group's values was 0.63 eV off, against 1.03 eV for predicting no change, but among the metal oxides alone it was hardly better than predicting no change. Barriers for electrons failed the same check (1.6 eV off, no better than no change), and oxynitrides, the interface's own dipole and the other properties are unchecked.", "properties": {"barrier for holes": {"bar": "missed, with an error in a change of 0.63 eV, where 0.5 was allowed and predicting no change gives 1.03", "least_change_taken_as_resolved": "0.65 eV"}}, "failed": {"barrier for electrons": "an error in a change of 1.63 eV, against a bar of 0.50 and 1.60 for predicting no change"}}, "known_limit": "Against 12 measured cases on GaN and SiC, ten of this method's conduction edges were within about 0.8 eV, as often high as low. MgO's was about 3 eV too low, and that of an oxide of Al and Ti 1.5 eV too high. So a change in the barrier for electrons between insulators was no better than predicting none.", "caveats": ["By our own rule, a cell is partly crystallised if its cations' strongest Bragg peak is over half a perfect crystal's. Glassy ones have 0.15 to 0.4 of it, and some lie between.", "The hybrid's gaps of these glasses can miss those of real films by about 2 eV either way. Silica's is 9.9 eV against a measured 8.9 (Afanas'ev and Stesmans, 2000), and MgO's barriers on GaN are 2.3 eV for holes and 0.1 for electrons, against a measured 1.2 and 2.8 (Supardan and colleagues, 2019)."], "against_photoemission": "This very pair wasn't compared. In the check's SiO₂ on GaN, the barrier for holes is within 0.1 eV of the median of 2 series of measurements (whose values span 1.2 eV). This design may miss by another amount.", "quench_ps": 13.8, "partly_crystallised": false, "strongest_bragg_peak_of_the_cations": 0.179, "barriers_ev": {"electrons": 1.583, "holes": 2.356}, "r2scan_gap_at_one_k_point_ev": 2.195, "largest_force_left_ev_angstrom": 0.046, "structure_from_learned_potential": {"lattice_angstrom": [[9.567, 5.524, 0.0], [-9.567, 5.524, 0.0], [0.0, 0.0, 47.181]], "sites_fractional": [["Ga", 0.009, 0.5087, 0.5977], ["Ga", 0.1747, 0.8587, 0.5941], ["Ga", 0.9993, 0.9986, 0.594], ["Ga", 0.1783, 0.3442, 0.5946], ["Ga", 0.3385, 0.6837, 0.5958], ["Ga", 0.3218, 0.1556, 0.5949], ["Ga", 0.4783, 0.4881, 0.5942], ["Ga", 0.6659, 0.8262, 0.5936], ["Ga", 0.5077, 0.0094, 0.5917], ["Ga", 0.6646, 0.3378, 0.5973], ["Ga", 0.8332, 0.6618, 0.5908], ["Ga", 0.8483, 0.1728, 0.5957], ["N", 0.1707, 0.6835, 0.5833], ["N", 0.3426, 0.007, 0.5777], ["N", 0.162, 0.1684, 0.5812], ["N", 0.3332, 0.5186, 0.5795], ["N", 0.5071, 0.8399, 0.5809], ["N", 0.4918, 0.3272, 0.5824], ["N", 0.6574, 0.6534, 0.5805], ["N", 0.8319, 0.9982, 0.5811], ["N", 0.6798, 0.1776, 0.583], ["N", 0.8363, 0.4953, 0.5817], ["N", 0.0005, 0.8363, 0.5797], ["N", 0.0098, 0.3427, 0.5817], ["Ga", 0.1672, 0.6688, 0.5408], ["Ga", 0.3339, 0.0006, 0.538], ["Ga", 0.166, 0.1669, 0.5397], ["Ga", 0.3334, 0.5027, 0.539], ["Ga", 0.5004, 0.8333, 0.5395], ["Ga", 0.4991, 0.332, 0.5404], ["Ga", 0.6647, 0.6645, 0.5393], ["Ga", 0.8332, 0.0, 0.5398], ["Ga", 0.6696, 0.1693, 0.5405], ["Ga", 0.834, 0.4979, 0.5401], ["Ga", 0.0009, 0.8344, 0.5388], ["Ga", 0.0017, 0.3351, 0.5404], ["N", 0.0, 0.5, 0.5261], ["N", 0.1667, 0.8333, 0.5261], ["N", 0.0, 0.0, 0.5261], ["N", 0.1667, 0.3333, 0.5261], ["N", 0.3333, 0.6667, 0.5261], ["N", 0.3333, 0.1667, 0.5261], ["N", 0.5, 0.5, 0.5261], ["N", 0.6667, 0.8333, 0.5261], ["N", 0.5, 0.0, 0.5261], ["N", 0.6667, 0.3333, 0.5261], ["N", 0.8333, 0.6667, 0.5261], ["N", 0.8333, 0.1667, 0.5261], ["Ga", 0.0, 0.5, 0.4846], ["Ga", 0.1667, 0.8333, 0.4846], ["Ga", 0.0, 0.0, 0.4846], ["Ga", 0.1667, 0.3333, 0.4846], ["Ga", 0.3333, 0.6667, 0.4846], ["Ga", 0.3333, 0.1667, 0.4846], ["Ga", 0.5, 0.5, 0.4846], ["Ga", 0.6667, 0.8333, 0.4846], ["Ga", 0.5, 0.0, 0.4846], ["Ga", 0.6667, 0.3333, 0.4846], ["Ga", 0.8333, 0.6667, 0.4846], ["Ga", 0.8333, 0.1667, 0.4846], ["N", 0.1667, 0.6667, 0.471], ["N", 0.3333, 1.0, 0.471], ["N", 0.1667, 0.1667, 0.471], ["N", 0.3333, 0.5, 0.471], ["N", 0.5, 0.8333, 0.471], ["N", 0.5, 0.3333, 0.471], ["N", 0.6667, 0.6667, 0.471], ["N", 0.8333, 1.0, 0.471], ["N", 0.6667, 0.1667, 0.471], ["N", 0.8333, 0.5, 0.471], ["N", 0.0, 0.8333, 0.471], ["N", 1.0, 0.3333, 0.471], ["Ga", 0.1667, 0.6667, 0.4295], ["Ga", 0.3333, 1.0, 0.4295], ["Ga", 0.1667, 0.1667, 0.4295], ["Ga", 0.3333, 0.5, 0.4295], ["Ga", 0.5, 0.8333, 0.4295], ["Ga", 0.5, 0.3333, 0.4295], ["Ga", 0.6667, 0.6667, 0.4295], ["Ga", 0.8333, 1.0, 0.4295], ["Ga", 0.6667, 0.1667, 0.4295], ["Ga", 0.8333, 0.5, 0.4295], ["Ga", 0.0, 0.8333, 0.4295], ["Ga", 1.0, 0.3333, 0.4295], ["N", 0.0, 0.5, 0.416], ["N", 0.1667, 0.8333, 0.416], ["N", 0.0, 0.0, 0.416], ["N", 0.1667, 0.3333, 0.416], ["N", 0.3333, 0.6667, 0.416], ["N", 0.3333, 0.1667, 0.416], ["N", 0.5, 0.5, 0.416], ["N", 0.6667, 0.8333, 0.416], ["N", 0.5, 0.0, 0.416], ["N", 0.6667, 0.3333, 0.416], ["N", 0.8333, 0.6667, 0.416], ["N", 0.8333, 0.1667, 0.416], ["Ga", 0.0, 0.5, 0.3745], ["Ga", 0.1667, 0.8333, 0.3745], ["Ga", 0.0, 0.0, 0.3745], ["Ga", 0.1667, 0.3333, 0.3745], ["Ga", 0.3333, 0.6667, 0.3745], ["Ga", 0.3333, 0.1667, 0.3745], ["Ga", 0.5, 0.5, 0.3745], ["Ga", 0.6667, 0.8333, 0.3745], ["Ga", 0.5, 0.0, 0.3745], ["Ga", 0.6667, 0.3333, 0.3745], ["Ga", 0.8333, 0.6667, 0.3745], ["Ga", 0.8333, 0.1667, 0.3745], ["N", 0.1667, 0.6667, 0.3609], ["N", 0.3333, 1.0, 0.3609], ["N", 0.1667, 0.1667, 0.3609], ["N", 0.3333, 0.5, 0.3609], ["N", 0.5, 0.8333, 0.3609], ["N", 0.5, 0.3333, 0.3609], ["N", 0.6667, 0.6667, 0.3609], ["N", 0.8333, 1.0, 0.3609], ["N", 0.6667, 0.1667, 0.3609], ["N", 0.8333, 0.5, 0.3609], ["N", 0.0, 0.8333, 0.3609], ["N", 1.0, 0.3333, 0.3609], ["H", 0.3333, 1.0, 0.3393], ["H", 0.1667, 0.1667, 0.3393], ["H", 0.3333, 0.5, 0.3393], ["H", 0.5, 0.8333, 0.3393], ["H", 0.6667, 0.6667, 0.3393], ["H", 0.6667, 0.1667, 0.3393], ["H", 0.8333, 0.5, 0.3393], ["H", 0.0, 0.8333, 0.3393], ["H", 1.0, 0.3333, 0.3393], ["Ga", 0.0117, 0.4981, 0.0032], ["Ga", 0.1713, 0.8322, 0.0031], ["Ga", 0.9948, 0.9804, 0.0004], ["Ga", 0.1703, 0.3299, 0.0], ["Ga", 0.3451, 0.6761, 0.9979], ["Ga", 0.3376, 0.1664, 0.0005], ["Ga", 0.513, 0.5084, 0.9992], ["Ga", 0.6606, 0.8253, 0.0007], ["Ga", 0.5032, 0.0058, 0.998], ["Ga", 0.6929, 0.3512, 0.9957], ["Ga", 0.8341, 0.6646, 0.0019], ["Ga", 0.8251, 0.1558, 0.9977], ["N", 0.1771, 0.6688, 0.0145], ["N", 0.3357, 0.0009, 0.014], ["N", 0.162, 0.158, 0.0126], ["N", 0.3372, 0.5022, 0.0119], ["N", 0.5032, 0.8418, 0.0136], ["N", 0.5094, 0.3351, 0.0121], ["N", 0.673, 0.6694, 0.0161], ["N", 0.8337, 0.9925, 0.0126], ["N", 0.6682, 0.1718, 0.0118], ["N", 0.8491, 0.5047, 0.0152], ["N", 0.0054, 0.8258, 0.0163], ["N", 0.9987, 0.3211, 0.0125], ["Ga", 0.1685, 0.6672, 0.0555], ["Ga", 0.3346, 0.0008, 0.0552], ["Ga", 0.1659, 0.1652, 0.0546], ["Ga", 0.3347, 0.5012, 0.0541], ["Ga", 0.5001, 0.8348, 0.0547], ["Ga", 0.5028, 0.3342, 0.0537], ["Ga", 0.6671, 0.6669, 0.0561], ["Ga", 0.8332, 0.9989, 0.0544], ["Ga", 0.6665, 0.1681, 0.0536], ["Ga", 0.834, 0.4998, 0.0555], ["Ga", 0.0003, 0.8321, 0.0565], ["Ga", 0.9991, 0.3301, 0.0547], ["N", 0.0, 0.5, 0.0686], ["N", 0.1667, 0.8333, 0.0686], ["N", 0.0, 0.0, 0.0686], ["N", 0.1667, 0.3333, 0.0686], ["N", 0.3333, 0.6667, 0.0686], ["N", 0.3333, 0.1667, 0.0686], ["N", 0.5, 0.5, 0.0686], ["N", 0.6667, 0.8333, 0.0686], ["N", 0.5, 0.0, 0.0686], ["N", 0.6667, 0.3333, 0.0686], ["N", 0.8333, 0.6667, 0.0686], ["N", 0.8333, 0.1667, 0.0686], ["Ga", 0.0, 0.5, 0.1101], ["Ga", 0.1667, 0.8333, 0.1101], ["Ga", 0.0, 0.0, 0.1101], ["Ga", 0.1667, 0.3333, 0.1101], ["Ga", 0.3333, 0.6667, 0.1101], ["Ga", 0.3333, 0.1667, 0.1101], ["Ga", 0.5, 0.5, 0.1101], ["Ga", 0.6667, 0.8333, 0.1101], ["Ga", 0.5, 0.0, 0.1101], ["Ga", 0.6667, 0.3333, 0.1101], ["Ga", 0.8333, 0.6667, 0.1101], ["Ga", 0.8333, 0.1667, 0.1101], ["N", 0.1667, 0.6667, 0.1237], ["N", 0.3333, 1.0, 0.1237], ["N", 0.1667, 0.1667, 0.1237], ["N", 0.3333, 0.5, 0.1237], ["N", 0.5, 0.8333, 0.1237], ["N", 0.5, 0.3333, 0.1237], ["N", 0.6667, 0.6667, 0.1237], ["N", 0.8333, 1.0, 0.1237], ["N", 0.6667, 0.1667, 0.1237], ["N", 0.8333, 0.5, 0.1237], ["N", 0.0, 0.8333, 0.1237], ["N", 1.0, 0.3333, 0.1237], ["Ga", 0.1667, 0.6667, 0.1651], ["Ga", 0.3333, 1.0, 0.1651], ["Ga", 0.1667, 0.1667, 0.1651], ["Ga", 0.3333, 0.5, 0.1651], ["Ga", 0.5, 0.8333, 0.1651], ["Ga", 0.5, 0.3333, 0.1651], ["Ga", 0.6667, 0.6667, 0.1651], ["Ga", 0.8333, 1.0, 0.1651], ["Ga", 0.6667, 0.1667, 0.1651], ["Ga", 0.8333, 0.5, 0.1651], ["Ga", 0.0, 0.8333, 0.1651], ["Ga", 1.0, 0.3333, 0.1651], ["N", 0.0, 0.5, 0.1787], ["N", 0.1667, 0.8333, 0.1787], ["N", 0.0, 0.0, 0.1787], ["N", 0.1667, 0.3333, 0.1787], ["N", 0.3333, 0.6667, 0.1787], ["N", 0.3333, 0.1667, 0.1787], ["N", 0.5, 0.5, 0.1787], ["N", 0.6667, 0.8333, 0.1787], ["N", 0.5, 0.0, 0.1787], ["N", 0.6667, 0.3333, 0.1787], ["N", 0.8333, 0.6667, 0.1787], ["N", 0.8333, 0.1667, 0.1787], ["Ga", 0.0, 0.5, 0.2202], ["Ga", 0.1667, 0.8333, 0.2202], ["Ga", 0.0, 0.0, 0.2202], ["Ga", 0.1667, 0.3333, 0.2202], ["Ga", 0.3333, 0.6667, 0.2202], ["Ga", 0.3333, 0.1667, 0.2202], ["Ga", 0.5, 0.5, 0.2202], ["Ga", 0.6667, 0.8333, 0.2202], ["Ga", 0.5, 0.0, 0.2202], ["Ga", 0.6667, 0.3333, 0.2202], ["Ga", 0.8333, 0.6667, 0.2202], ["Ga", 0.8333, 0.1667, 0.2202], ["N", 0.1667, 0.6667, 0.2338], ["N", 0.3333, 1.0, 0.2338], ["N", 0.1667, 0.1667, 0.2338], ["N", 0.3333, 0.5, 0.2338], ["N", 0.5, 0.8333, 0.2338], ["N", 0.5, 0.3333, 0.2338], ["N", 0.6667, 0.6667, 0.2338], ["N", 0.8333, 1.0, 0.2338], ["N", 0.6667, 0.1667, 0.2338], ["N", 0.8333, 0.5, 0.2338], ["N", 0.0, 0.8333, 0.2338], ["N", 1.0, 0.3333, 0.2338], ["H", 0.3333, 1.0, 0.2554], ["H", 0.1667, 0.1667, 0.2554], ["H", 0.3333, 0.5, 0.2554], ["H", 0.5, 0.8333, 0.2554], ["H", 0.6667, 0.6667, 0.2554], ["H", 0.6667, 0.1667, 0.2554], ["H", 0.8333, 0.5, 0.2554], ["H", 0.0, 0.8333, 0.2554], ["H", 1.0, 0.3333, 0.2554], ["O", 0.2707, 0.8543, 0.6644], ["Si", 0.6475, 0.6505, 0.6885], ["O", 0.6553, 0.6461, 0.9272], ["O", 0.8617, 0.0618, 0.7635], ["O", 0.7995, 0.3578, 0.9618], ["O", 0.3575, 0.3334, 0.9151], ["In", 0.3679, 0.583, 0.8362], ["O", 0.9367, 0.3536, 0.7973], ["O", 0.8105, 0.5562, 0.8832], ["O", 0.7443, 0.0616, 0.9642], ["In", 0.0624, 0.4643, 0.8687], ["Si", 0.6935, 0.1305, 0.876], ["O", 0.0595, 0.5038, 0.9651], ["O", 0.4457, 0.6596, 0.7981], ["O", 0.6424, 0.8051, 0.7637], ["Si", 0.6192, 0.4046, 0.7772], ["Si", 0.6585, 0.9207, 0.6907], ["O", 0.6633, 0.5855, 0.7175], ["In", 0.2006, 0.507, 0.9335], ["O", 0.7021, 0.7105, 0.8104], ["Si", 0.045, 0.317, 0.8109], ["O", 0.1589, 0.4551, 0.8289], ["O", 0.4344, 0.9972, 0.8075], ["O", 0.8107, 0.007, 0.6748], ["O", 0.991, 0.2122, 0.8386], ["O", 0.4819, 0.0154, 0.6293], ["O", 0.6385, 0.3607, 0.6351], ["O", 0.2292, 0.4786, 0.6872], ["O", 0.3275, 0.9985, 0.7571], ["O", 0.5586, 0.515, 0.7732], ["Si", 0.9414, 0.6524, 0.8633], ["O", 0.0107, 0.8738, 0.9152], ["O", 0.858, 0.6826, 0.6287], ["O", 0.7188, 0.4457, 0.8039], ["O", 0.8556, 0.9968, 0.9227], ["O", 0.4813, 0.4334, 0.9592], ["O", 0.3093, 0.712, 0.9596], ["Si", 0.0444, 0.6623, 0.7292], ["O", 0.5556, 0.516, 0.6669], ["Si", 0.4207, 0.045, 0.8389], ["Si", 0.6388, 0.5086, 0.9426], ["O", 0.2367, 0.0516, 0.7088], ["O", 0.044, 0.5645, 0.7555], ["O", 0.9408, 0.95, 0.6351], ["In", 0.28, 0.3515, 0.6661], ["O", 0.9716, 0.5513, 0.8426], ["Si", 0.5861, 0.6686, 0.7857], ["O", 0.8982, 0.9536, 0.8203], ["O", 0.1061, 0.0547, 0.7554], ["O", 0.2767, 0.6666, 0.8676], ["Si", 0.9441, 0.0835, 0.6539], ["Si", 0.9805, 0.9977, 0.906], ["O", 0.9324, 0.8519, 0.9676], ["Si", 0.9, 0.0484, 0.8466], ["Si", 0.8687, 0.79, 0.8163], ["Si", 0.694, 0.9687, 0.7558], ["O", 0.3103, 0.8435, 0.9115], ["O", 0.8036, 0.7514, 0.6759], ["Si", 0.9293, 0.48, 0.9443], ["O", 0.7626, 0.0507, 0.8594], ["In", 0.181, 0.6213, 0.6648], ["O", 0.5831, 0.75, 0.6926], ["O", 0.211, 0.3469, 0.9598], ["Si", 0.4214, 0.8876, 0.6508], ["Si", 0.8131, 0.7853, 0.6424], ["O", 0.3692, 0.7306, 0.636], ["Si", 0.2219, 0.2751, 0.8948], ["Si", 0.733, 0.4862, 0.7176], ["Si", 0.4715, 0.0695, 0.776], ["Si", 0.0089, 0.8015, 0.945], ["Si", 0.0329, 0.1509, 0.7599], ["O", 0.1005, 0.1501, 0.667], ["O", 0.9043, 0.7575, 0.8481], ["O", 0.0818, 0.7205, 0.8829], ["O", 0.7181, 0.5391, 0.9727], ["O", 0.7648, 0.3038, 0.8774], ["O", 0.3058, 0.1641, 0.9621], ["O", 0.4489, 0.9865, 0.9601], ["O", 0.2104, 0.0115, 0.623], ["O", 0.5487, 0.0789, 0.8601], ["O", 0.0471, 0.5056, 0.6348], ["In", 0.2372, 0.0333, 0.6669], ["O", 0.7131, 0.421, 0.7485], ["O", 0.9642, 0.0034, 0.8725], ["O", 0.2651, 0.2412, 0.8651], ["O", 0.6568, 0.4016, 0.922], ["O", 0.2936, 0.9161, 0.8562], ["O", 0.5387, 0.9375, 0.6752], ["O", 0.5454, 0.6961, 0.9715], ["O", 0.8989, 0.5802, 0.7115], ["O", 0.5136, 0.234, 0.7765], ["O", 0.9271, 0.1819, 0.6313], ["O", 0.3999, 0.5948, 0.921], ["Si", 0.7219, 0.0092, 0.932], ["O", 0.4508, 0.4552, 0.8369], ["Si", 0.2502, 0.7926, 0.8791], ["O", 0.6905, 0.1005, 0.9095], ["Si", 0.3279, 0.3049, 0.9485], ["O", 0.5471, 0.3443, 0.8728], ["O", 0.0749, 0.2609, 0.7334], ["O", 0.9364, 0.6333, 0.9418], ["O", 0.591, 0.854, 0.9276], ["O", 0.1651, 0.3845, 0.8929], ["Si", 0.5697, 0.3703, 0.664], ["In", 0.9282, 0.5378, 0.7963], ["In", 0.1303, 0.4587, 0.7276], ["O", 0.1558, 0.6448, 0.7086], ["O", 0.5948, 0.0334, 0.7665], ["O", 0.1028, 0.2476, 0.7882], ["O", 0.4045, 0.18, 0.833], ["O", 0.6605, 0.3749, 0.6917], ["O", 0.118, 0.1427, 0.9139], ["O", 0.1695, 0.8475, 0.9584], ["Si", 0.3205, 0.8534, 0.946], ["O", 0.9998, 0.4631, 0.9146], ["O", 0.6861, 0.982, 0.7218], ["Si", 0.6925, 0.3973, 0.8882], ["O", 0.0834, 0.8178, 0.7366], ["Si", 0.5424, 0.6966, 0.9366], ["Si", 0.4214, 0.3125, 0.8509], ["Si", 0.1922, 0.9864, 0.7398], ["O", 0.3179, 0.3803, 0.6232], ["O", 0.6752, 0.7864, 0.6313], ["O", 0.403, 0.252, 0.6666], ["O", 0.9517, 0.7435, 0.795]]}, "structure_after_r2scan": {"lattice_angstrom": [[9.567, 5.524, 0.0], [-9.567, 5.524, 0.0], [0.0, 0.0, 47.181]], "sites_fractional": [["Ga", 0.0073, 0.5067, 0.5977], ["Ga", 0.1728, 0.8562, 0.594], ["Ga", 0.9993, 0.9973, 0.5946], ["Ga", 0.1782, 0.3433, 0.5944], ["Ga", 0.3374, 0.682, 0.5958], ["Ga", 0.3201, 0.1541, 0.5951], ["Ga", 0.4783, 0.4883, 0.5943], ["Ga", 0.665, 0.8256, 0.5937], ["Ga", 0.5056, 0.0079, 0.5918], ["Ga", 0.663, 0.3365, 0.5975], ["Ga", 0.8319, 0.6609, 0.5911], ["Ga", 0.8457, 0.1709, 0.5959], ["N", 0.1697, 0.6816, 0.5832], ["N", 0.3406, 0.0057, 0.5778], ["N", 0.1612, 0.1673, 0.5811], ["N", 0.3329, 0.5174, 0.5794], ["N", 0.5059, 0.839, 0.581], ["N", 0.4905, 0.3266, 0.5826], ["N", 0.6569, 0.6532, 0.5805], ["N", 0.8318, 0.9972, 0.5813], ["N", 0.6776, 0.1762, 0.5831], ["N", 0.8345, 0.4943, 0.5819], ["N", 0.9991, 0.835, 0.5798], ["N", 0.0085, 0.3405, 0.582], ["Ga", 0.1671, 0.6687, 0.5408], ["Ga", 0.3338, 0.0005, 0.5381], ["Ga", 0.1657, 0.1666, 0.5397], ["Ga", 0.3335, 0.5027, 0.5389], ["Ga", 0.5003, 0.8332, 0.5396], ["Ga", 0.4988, 0.332, 0.5404], ["Ga", 0.6646, 0.6645, 0.5394], ["Ga", 0.8333, 0.9999, 0.54], ["Ga", 0.6694, 0.1692, 0.5406], ["Ga", 0.8337, 0.4978, 0.5403], ["Ga", 0.0006, 0.8343, 0.5389], ["Ga", 0.0016, 0.3348, 0.5405], ["N", 0.0, 0.5, 0.5261], ["N", 0.1667, 0.8333, 0.5261], ["N", 0.0, 0.0, 0.5261], ["N", 0.1667, 0.3333, 0.5261], ["N", 0.3333, 0.6667, 0.5261], ["N", 0.3333, 0.1667, 0.5261], ["N", 0.5, 0.5, 0.5261], ["N", 0.6667, 0.8333, 0.5261], ["N", 0.5, 0.0, 0.5261], ["N", 0.6667, 0.3333, 0.5261], ["N", 0.8333, 0.6667, 0.5261], ["N", 0.8333, 0.1667, 0.5261], ["Ga", 0.0, 0.5, 0.4846], ["Ga", 0.1667, 0.8333, 0.4846], ["Ga", 0.0, 0.0, 0.4846], ["Ga", 0.1667, 0.3333, 0.4846], ["Ga", 0.3333, 0.6667, 0.4846], ["Ga", 0.3333, 0.1667, 0.4846], ["Ga", 0.5, 0.5, 0.4846], ["Ga", 0.6667, 0.8333, 0.4846], ["Ga", 0.5, 0.0, 0.4846], ["Ga", 0.6667, 0.3333, 0.4846], ["Ga", 0.8333, 0.6667, 0.4846], ["Ga", 0.8333, 0.1667, 0.4846], ["N", 0.1667, 0.6667, 0.471], ["N", 0.3333, 1.0, 0.471], ["N", 0.1667, 0.1667, 0.471], ["N", 0.3333, 0.5, 0.471], ["N", 0.5, 0.8333, 0.471], ["N", 0.5, 0.3333, 0.471], ["N", 0.6667, 0.6667, 0.471], ["N", 0.8333, 1.0, 0.471], ["N", 0.6667, 0.1667, 0.471], ["N", 0.8333, 0.5, 0.471], ["N", 0.0, 0.8333, 0.471], ["N", 1.0, 0.3333, 0.471], ["Ga", 0.1667, 0.6667, 0.4295], ["Ga", 0.3333, 1.0, 0.4295], ["Ga", 0.1667, 0.1667, 0.4295], ["Ga", 0.3333, 0.5, 0.4295], ["Ga", 0.5, 0.8333, 0.4295], ["Ga", 0.5, 0.3333, 0.4295], ["Ga", 0.6667, 0.6667, 0.4295], ["Ga", 0.8333, 1.0, 0.4295], ["Ga", 0.6667, 0.1667, 0.4295], ["Ga", 0.8333, 0.5, 0.4295], ["Ga", 0.0, 0.8333, 0.4295], ["Ga", 1.0, 0.3333, 0.4295], ["N", 0.0, 0.5, 0.416], ["N", 0.1667, 0.8333, 0.416], ["N", 0.0, 0.0, 0.416], ["N", 0.1667, 0.3333, 0.416], ["N", 0.3333, 0.6667, 0.416], ["N", 0.3333, 0.1667, 0.416], ["N", 0.5, 0.5, 0.416], ["N", 0.6667, 0.8333, 0.416], ["N", 0.5, 0.0, 0.416], ["N", 0.6667, 0.3333, 0.416], ["N", 0.8333, 0.6667, 0.416], ["N", 0.8333, 0.1667, 0.416], ["Ga", 0.0, 0.5, 0.3745], ["Ga", 0.1667, 0.8333, 0.3745], ["Ga", 0.0, 0.0, 0.3745], ["Ga", 0.1667, 0.3333, 0.3745], ["Ga", 0.3333, 0.6667, 0.3745], ["Ga", 0.3333, 0.1667, 0.3745], ["Ga", 0.5, 0.5, 0.3745], ["Ga", 0.6667, 0.8333, 0.3745], ["Ga", 0.5, 0.0, 0.3745], ["Ga", 0.6667, 0.3333, 0.3745], ["Ga", 0.8333, 0.6667, 0.3745], ["Ga", 0.8333, 0.1667, 0.3745], ["N", 0.1667, 0.6667, 0.3609], ["N", 0.3333, 1.0, 0.3609], ["N", 0.1667, 0.1667, 0.3609], ["N", 0.3333, 0.5, 0.3609], ["N", 0.5, 0.8333, 0.3609], ["N", 0.5, 0.3333, 0.3609], ["N", 0.6667, 0.6667, 0.3609], ["N", 0.8333, 1.0, 0.3609], ["N", 0.6667, 0.1667, 0.3609], ["N", 0.8333, 0.5, 0.3609], ["N", 0.0, 0.8333, 0.3609], ["N", 1.0, 0.3333, 0.3609], ["H", 0.3333, 1.0, 0.3393], ["H", 0.1667, 0.1667, 0.3393], ["H", 0.3333, 0.5, 0.3393], ["H", 0.5, 0.8333, 0.3393], ["H", 0.6667, 0.6667, 0.3393], ["H", 0.6667, 0.1667, 0.3393], ["H", 0.8333, 0.5, 0.3393], ["H", 0.0, 0.8333, 0.3393], ["H", 1.0, 0.3333, 0.3393], ["Ga", 0.0079, 0.4976, 0.0029], ["Ga", 0.1679, 0.831, 0.0032], ["Ga", 0.9925, 0.9803, 0.0016], ["Ga", 0.166, 0.3283, 0.0005], ["Ga", 0.3419, 0.6731, 0.9979], ["Ga", 0.3335, 0.1645, 0.0008], ["Ga", 0.511, 0.5069, 0.9989], ["Ga", 0.6563, 0.8241, 0.0002], ["Ga", 0.4991, 0.0033, 0.9974], ["Ga", 0.6875, 0.3496, 0.996], ["Ga", 0.8317, 0.6685, 0.0003], ["Ga", 0.8188, 0.1527, 0.9977], ["N", 0.1739, 0.6671, 0.0143], ["N", 0.333, 0.9996, 0.0139], ["N", 0.1596, 0.1579, 0.0131], ["N", 0.3346, 0.5002, 0.012], ["N", 0.4996, 0.84, 0.0134], ["N", 0.5058, 0.3334, 0.012], ["N", 0.6703, 0.6695, 0.0158], ["N", 0.8305, 0.9914, 0.0124], ["N", 0.6639, 0.1698, 0.0119], ["N", 0.8461, 0.5066, 0.0144], ["N", 0.0045, 0.827, 0.0167], ["N", 0.9944, 0.3202, 0.0123], ["Ga", 0.1681, 0.6669, 0.0554], ["Ga", 0.3342, 0.0004, 0.0551], ["Ga", 0.1657, 0.1654, 0.0549], ["Ga", 0.3345, 0.5011, 0.0541], ["Ga", 0.4995, 0.8346, 0.0546], ["Ga", 0.5023, 0.3339, 0.0538], ["Ga", 0.6671, 0.667, 0.0559], ["Ga", 0.8325, 0.9988, 0.0545], ["Ga", 0.6655, 0.1675, 0.0537], ["Ga", 0.8339, 0.5006, 0.055], ["Ga", 0.0001, 0.8319, 0.0567], ["Ga", 0.9985, 0.3301, 0.0546], ["N", 0.0, 0.5, 0.0686], ["N", 0.1667, 0.8333, 0.0686], ["N", 0.0, 0.0, 0.0686], ["N", 0.1667, 0.3333, 0.0686], ["N", 0.3333, 0.6667, 0.0686], ["N", 0.3333, 0.1667, 0.0686], ["N", 0.5, 0.5, 0.0686], ["N", 0.6667, 0.8333, 0.0686], ["N", 0.5, 0.0, 0.0686], ["N", 0.6667, 0.3333, 0.0686], ["N", 0.8333, 0.6667, 0.0686], ["N", 0.8333, 0.1667, 0.0686], ["Ga", 0.0, 0.5, 0.1101], ["Ga", 0.1667, 0.8333, 0.1101], ["Ga", 0.0, 0.0, 0.1101], ["Ga", 0.1667, 0.3333, 0.1101], ["Ga", 0.3333, 0.6667, 0.1101], ["Ga", 0.3333, 0.1667, 0.1101], ["Ga", 0.5, 0.5, 0.1101], ["Ga", 0.6667, 0.8333, 0.1101], ["Ga", 0.5, 0.0, 0.1101], ["Ga", 0.6667, 0.3333, 0.1101], ["Ga", 0.8333, 0.6667, 0.1101], ["Ga", 0.8333, 0.1667, 0.1101], ["N", 0.1667, 0.6667, 0.1237], ["N", 0.3333, 1.0, 0.1237], ["N", 0.1667, 0.1667, 0.1237], ["N", 0.3333, 0.5, 0.1237], ["N", 0.5, 0.8333, 0.1237], ["N", 0.5, 0.3333, 0.1237], ["N", 0.6667, 0.6667, 0.1237], ["N", 0.8333, 1.0, 0.1237], ["N", 0.6667, 0.1667, 0.1237], ["N", 0.8333, 0.5, 0.1237], ["N", 0.0, 0.8333, 0.1237], ["N", 1.0, 0.3333, 0.1237], ["Ga", 0.1667, 0.6667, 0.1651], ["Ga", 0.3333, 1.0, 0.1651], ["Ga", 0.1667, 0.1667, 0.1651], ["Ga", 0.3333, 0.5, 0.1651], ["Ga", 0.5, 0.8333, 0.1651], ["Ga", 0.5, 0.3333, 0.1651], ["Ga", 0.6667, 0.6667, 0.1651], ["Ga", 0.8333, 1.0, 0.1651], ["Ga", 0.6667, 0.1667, 0.1651], ["Ga", 0.8333, 0.5, 0.1651], ["Ga", 0.0, 0.8333, 0.1651], ["Ga", 1.0, 0.3333, 0.1651], ["N", 0.0, 0.5, 0.1787], ["N", 0.1667, 0.8333, 0.1787], ["N", 0.0, 0.0, 0.1787], ["N", 0.1667, 0.3333, 0.1787], ["N", 0.3333, 0.6667, 0.1787], ["N", 0.3333, 0.1667, 0.1787], ["N", 0.5, 0.5, 0.1787], ["N", 0.6667, 0.8333, 0.1787], ["N", 0.5, 0.0, 0.1787], ["N", 0.6667, 0.3333, 0.1787], ["N", 0.8333, 0.6667, 0.1787], ["N", 0.8333, 0.1667, 0.1787], ["Ga", 0.0, 0.5, 0.2202], ["Ga", 0.1667, 0.8333, 0.2202], ["Ga", 0.0, 0.0, 0.2202], ["Ga", 0.1667, 0.3333, 0.2202], ["Ga", 0.3333, 0.6667, 0.2202], ["Ga", 0.3333, 0.1667, 0.2202], ["Ga", 0.5, 0.5, 0.2202], ["Ga", 0.6667, 0.8333, 0.2202], ["Ga", 0.5, 0.0, 0.2202], ["Ga", 0.6667, 0.3333, 0.2202], ["Ga", 0.8333, 0.6667, 0.2202], ["Ga", 0.8333, 0.1667, 0.2202], ["N", 0.1667, 0.6667, 0.2338], ["N", 0.3333, 1.0, 0.2338], ["N", 0.1667, 0.1667, 0.2338], ["N", 0.3333, 0.5, 0.2338], ["N", 0.5, 0.8333, 0.2338], ["N", 0.5, 0.3333, 0.2338], ["N", 0.6667, 0.6667, 0.2338], ["N", 0.8333, 1.0, 0.2338], ["N", 0.6667, 0.1667, 0.2338], ["N", 0.8333, 0.5, 0.2338], ["N", 0.0, 0.8333, 0.2338], ["N", 1.0, 0.3333, 0.2338], ["H", 0.3333, 1.0, 0.2554], ["H", 0.1667, 0.1667, 0.2554], ["H", 0.3333, 0.5, 0.2554], ["H", 0.5, 0.8333, 0.2554], ["H", 0.6667, 0.6667, 0.2554], ["H", 0.6667, 0.1667, 0.2554], ["H", 0.8333, 0.5, 0.2554], ["H", 0.0, 0.8333, 0.2554], ["H", 1.0, 0.3333, 0.2554], ["O", 0.2653, 0.8508, 0.6647], ["Si", 0.639, 0.644, 0.6883], ["O", 0.642, 0.6388, 0.9265], ["O", 0.8461, 0.0501, 0.7644], ["O", 0.7836, 0.348, 0.9614], ["O", 0.3362, 0.3163, 0.9151], ["In", 0.3484, 0.5698, 0.8378], ["O", 0.9232, 0.3448, 0.7965], ["O", 0.7855, 0.5433, 0.8806], ["O", 0.7247, 0.0479, 0.9649], ["In", 0.0415, 0.4509, 0.8689], ["Si", 0.6715, 0.1172, 0.8761], ["O", 0.0452, 0.4974, 0.9643], ["O", 0.4277, 0.6472, 0.7997], ["O", 0.6264, 0.7946, 0.7656], ["Si", 0.6036, 0.3949, 0.7783], ["Si", 0.6494, 0.9137, 0.6912], ["O", 0.6489, 0.5779, 0.7177], ["In", 0.1869, 0.4981, 0.9334], ["O", 0.6826, 0.6968, 0.8125], ["Si", 0.0269, 0.3048, 0.8114], ["O", 0.1408, 0.4412, 0.8296], ["O", 0.4196, 0.9859, 0.8083], ["O", 0.8036, 0.0011, 0.6762], ["O", 0.9663, 0.1998, 0.8391], ["O", 0.4758, 0.0109, 0.6294], ["O", 0.6333, 0.3542, 0.6355], ["O", 0.219, 0.4717, 0.6878], ["O", 0.3129, 0.9911, 0.758], ["O", 0.5421, 0.5049, 0.7744], ["Si", 0.924, 0.6409, 0.8627], ["O", 0.9992, 0.8686, 0.9159], ["O", 0.8524, 0.68, 0.629], ["O", 0.7042, 0.4359, 0.8049], ["O", 0.8321, 0.9732, 0.9248], ["O", 0.4691, 0.4253, 0.9587], ["O", 0.2984, 0.7032, 0.9594], ["Si", 0.0313, 0.6559, 0.7295], ["O", 0.5492, 0.5101, 0.6666], ["Si", 0.398, 0.029, 0.8396], ["Si", 0.6263, 0.5017, 0.9422], ["O", 0.2282, 0.0469, 0.7091], ["O", 0.0332, 0.5596, 0.7559], ["O", 0.9346, 0.9466, 0.636], ["In", 0.2727, 0.3475, 0.6663], ["O", 0.9575, 0.5427, 0.842], ["Si", 0.5687, 0.6574, 0.7874], ["O", 0.8773, 0.9422, 0.8204], ["O", 0.0921, 0.0471, 0.7553], ["O", 0.2565, 0.6534, 0.8684], ["Si", 0.9349, 0.0789, 0.6547], ["Si", 0.9585, 0.9853, 0.9067], ["O", 0.9151, 0.8292, 0.9687], ["Si", 0.8756, 0.0352, 0.8467], ["Si", 0.8511, 0.7798, 0.8165], ["Si", 0.6785, 0.9574, 0.7569], ["O", 0.2915, 0.8332, 0.9115], ["O", 0.7958, 0.7456, 0.6762], ["Si", 0.9129, 0.468, 0.9437], ["O", 0.735, 0.0349, 0.8584], ["In", 0.1753, 0.6172, 0.6651], ["O", 0.5733, 0.7428, 0.6917], ["O", 0.1997, 0.3403, 0.9602], ["Si", 0.4156, 0.8839, 0.651], ["Si", 0.807, 0.7819, 0.6429], ["O", 0.3637, 0.7271, 0.6361], ["Si", 0.2004, 0.2624, 0.8951], ["Si", 0.7185, 0.4783, 0.7185], ["Si", 0.4567, 0.0597, 0.7769], ["Si", 0.995, 0.7888, 0.9448], ["Si", 0.0171, 0.1411, 0.7606], ["O", 0.0921, 0.1475, 0.6674], ["O", 0.8979, 0.7539, 0.8477], ["O", 0.0597, 0.7043, 0.8837], ["O", 0.7053, 0.5339, 0.9723], ["O", 0.7411, 0.2901, 0.8766], ["O", 0.2938, 0.1568, 0.9625], ["O", 0.4351, 0.9771, 0.9599], ["O", 0.2049, 0.0089, 0.623], ["O", 0.5211, 0.0607, 0.8621], ["O", 0.0406, 0.5044, 0.635], ["In", 0.2299, 0.0288, 0.6671], ["O", 0.6963, 0.4127, 0.7493], ["O", 0.9351, 0.9893, 0.8734], ["O", 0.239, 0.2194, 0.8659], ["O", 0.6438, 0.395, 0.9214], ["O", 0.268, 0.8986, 0.8559], ["O", 0.5324, 0.9346, 0.6755], ["O", 0.5377, 0.6917, 0.9712], ["O", 0.8839, 0.5731, 0.7127], ["O", 0.4994, 0.2243, 0.7777], ["O", 0.9124, 0.1739, 0.6322], ["O", 0.386, 0.5819, 0.9212], ["Si", 0.7029, 0.9964, 0.9325], ["O", 0.4241, 0.4362, 0.8377], ["Si", 0.2285, 0.7785, 0.8795], ["O", 0.6822, 0.0932, 0.9096], ["Si", 0.3151, 0.2969, 0.9487], ["O", 0.5209, 0.3261, 0.8735], ["O", 0.0566, 0.2525, 0.7345], ["O", 0.9216, 0.6216, 0.9401], ["O", 0.5691, 0.8437, 0.9269], ["O", 0.1536, 0.379, 0.8925], ["Si", 0.5625, 0.3638, 0.6641], ["In", 0.9129, 0.528, 0.7961], ["In", 0.1135, 0.4496, 0.7276], ["O", 0.1387, 0.6355, 0.7083], ["O", 0.5797, 0.0234, 0.7671], ["O", 0.0857, 0.2333, 0.7894], ["O", 0.3805, 0.1628, 0.8335], ["O", 0.6491, 0.3671, 0.6924], ["O", 0.089, 0.1353, 0.9144], ["O", 0.1553, 0.8356, 0.9585], ["Si", 0.307, 0.8434, 0.9459], ["O", 0.9786, 0.4449, 0.9141], ["O", 0.6703, 0.9672, 0.7229], ["Si", 0.6707, 0.385, 0.8873], ["O", 0.0715, 0.812, 0.7363], ["Si", 0.5285, 0.688, 0.9363], ["Si", 0.3952, 0.2936, 0.8516], ["Si", 0.1799, 0.9802, 0.74], ["O", 0.3131, 0.3797, 0.6237], ["O", 0.6699, 0.7837, 0.6315], ["O", 0.3954, 0.2464, 0.6665], ["O", 0.9283, 0.7312, 0.7941]]}, "definitions": "The barrier for holes is the channel's valence edge less the insulator's, and that for electrons is the insulator's conduction edge less the channel's. By our own rule, the glass's valence edge passes over one filled level for every 20 anions, which in oxides usually puts it 0.2 to 0.7 eV under the highest, and with nitrogen can put it further. Its conduction edge passes over up to as many empty levels that are spread over fewer than ten atoms.", "run_times": ["r²SCAN and HSE06 on the channel's crystal (4 atoms): 11 s on 16 vCPUs (Intel Xeon).", "melt, quench and vibrations of the glass with PET-MAD, 6 runs (116 atoms): 4,463 to 4,695 s each on 4 vCPUs (AMD EPYC).", "r²SCAN relaxation of the glass in the DFT code, 6 runs (116 atoms): 132 to 743 s each on 16 vCPUs (AMD EPYC, Intel Xeon).", "levels of the glass in the DFT code, once with HSE06 and twice with dielectric-dependent PBE0, 6 runs (116 atoms): 223 to 407 s each on 16 vCPUs (AMD EPYC).", "melt and quench of the insulator on the channel with PET-MAD, 10 runs (293 atoms): 1,203 to 4,029 s each on 16 vCPUs (AMD EPYC).", "r²SCAN relaxation of the stack in the DFT code, 10 runs (383 atoms): 276 to 1,122 s each on 16 vCPUs (AMD EPYC, Intel Xeon)."]}